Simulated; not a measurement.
{"formula": "Rb2NiF4", "space_group": "I4/mmm", "property": "altermagnetism and spin splitting", "method": {"name": "r²SCAN+U (U = 2.4 eV on Ni)", "program": "dft", "known_error": "Its classing of a given order agreed with a second analysis for all 137 antiferromagnets in our tests, so it is as sure as the calculated order and structure."}, "notes": ["In the calculated order, spins are opposed in all of the Ni–Ni pairs at 4.09 Å and in none at 5.78 Å. The real crystal's pattern can be another.", "The remaining notes are on the crystal's structure and ground state.", "In our tests on five chlorides and bromides, the gap in r²SCAN with a U was up to 1.5 eV too narrow. We have tested no fluoride, whose gap may be several eV too narrow.", "r²SCAN+U can choose the wrong magnetic order, or give one to a crystal that really has none."], "structure": {"cell": {"a": 4.09, "c": 13.699}, "sites": [["Rb", "4e", 0, 0, 0.3535], ["Ni", "2a", 0, 0, 0], ["F", "4c", 0, 0.5, 0], ["F", "4e", 0, 0, 0.1462]], "relaxed_in": "r²SCAN+U (U = 2.4 eV on Ni)", "starting_structure": "a calculated one from the Materials Project"}, "values": {"is_altermagnet": false, "largest_spin_moment_within_a_sphere_μB": 1.74}, "ground_state": {"method": "r²SCAN+U", "program": "dft", "energy_above_hull_meV_per_atom": 0, "magnetic_order": "antiferromagnetic"}, "notes_on_the_results": {"notes": ["It isn't an altermagnet, since a translation takes one spin's atoms to the other's, which makes the two spins' bands the same at every k-point. None of the orders that were searched is one."]}}